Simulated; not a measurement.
{"formula": "Cu4Au3Ga2", "space_group": "C2/m", "property": "orbital make-up of the electronic states", "method": {"name": "r²SCAN, with Löwdin's projections of the states", "program": "our DFT code", "known_error": "In our tests on 61 crystals, our DFT code and VASP agreed within 0.05 eV on a centre and 1 point on a share nine times in ten, but another choice of orbitals often changes a share by 10 to 60% of itself, and typically moves a centre by 0.1 eV, or by 0.3 for an early metal's d and 0.7 for a metal's p."}, "notes": ["Our DFT code projects the states on free atoms' orbitals, made orthogonal by Löwdin's method, and our own script averages over energy, so counts and shares are approximate.", "A shell's centre is the mean energy of the middle 80% of its filled states, over all its element's atoms, and its marks are the means around their 10% and 90% points. Its count includes its share of the bonds, so a formally empty shell has one too.", "Energies are from the Fermi level, and states are counted down to −12 eV, or −17 for Ga 4s and Ga 4p. A shell may have gaps between its marks, so its centre is a mean and needn't be a level. Weight in a distant band can pull a mark far out, and the centre too.", "Densities of states are of both spins, and are converged to about 5%, except beside narrow peaks and in dips. Those at the Fermi level are averaged over about 0.1 eV, so beside a steep edge they take in its tail.", "The rest of the states lies in shells that aren't named, such as most elements' outer s, or in no orbital, as between the atoms. Most metals' empty p shells aren't projected on, so their neighbours' counts and shares take in part of that weight.", "These states are calculated without spin–orbit coupling, which would split Au 5d."], "structure": {"cell": {"a": 8.723, "b": 4.382, "c": 6.945, "beta": 103.65}, "sites": [["Cu", "4i", 0.1148, 0, 0.6588], ["Cu", "4i", 0.3203, 0, 0.9925], ["Au", "2a", 0, 0, 0], ["Au", "4i", 0.4347, 0, 0.6694], ["Ga", "4i", 0.2354, 0, 0.3122]], "relaxed_in": "r²SCAN", "starting_structure": "a calculated one from the Alexandria database"}, "values": {"filled_shells": {"Cu 3d": {"electrons_per_atom": 9.8, "centre_eV": -2.96, "lower_mark_eV": -4.5, "upper_mark_eV": -2.1}, "Au 5d": {"electrons_per_atom": 9.7, "centre_eV": -5.24, "lower_mark_eV": -6.7, "upper_mark_eV": -2.9}, "Ga 4s": {"electrons_per_atom": 1.3, "centre_eV": -7.22, "lower_mark_eV": -10.1, "upper_mark_eV": -1.3}, "Ga 4p": {"electrons_per_atom": 2.7, "centre_eV": -4.34, "lower_mark_eV": -7.9, "upper_mark_eV": -0.7}}, "states_at_the_fermi_level_per_eV_per_atom": 0.26, "mean_states_per_eV_per_atom_in_ranges_from_the_fermi_level": {"−1.5 to 0 eV": 0.32, "−0.3 to 0 eV": 0.28, "0 to 0.3 eV": 0.25, "0 to 1.5 eV": 0.23}, "shares_at_the_fermi_level_percent": {"Ga 4p": 31, "Cu 3d": 16, "Au 5d": 10, "Ga 4s": 8, "the rest": 35}, "states_at_the_fermi_level_per_eV_per_atom_of_its_element": {"Cu 3d": 0.093, "Au 5d": 0.081, "Ga 4s": 0.095, "Ga 4p": 0.36}}, "ground_state": {"method": "r²SCAN", "program": "our DFT code", "energy_above_hull_meV_per_atom": 55, "magnetic_order": "none"}, "notes_on_the_results": {"notes": ["Within 1.5 eV of the Fermi level the density of states, per eV and atom and averaged over about 0.1 eV, is highest (0.43) at the lower end of that range. Within 1.5 eV of the Fermi level it is lowest (0.20) at +1.10 eV."]}, "run_times": {"this_property": ["Our DFT code, r²SCAN single point with density of states (9 atoms, 486 k-points, 2,890-point k-mesh for the density of states): 47 s on 16 vCPUs (Intel Xeon)."]}}